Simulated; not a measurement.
{"formula": "NiTi2(PO4)3", "space_group": "R-3c", "property": "relaxed structure and formation energy", "method": {"name": "r²SCAN+U (U = 2.4 eV on Ni and 1.4 eV on Ti)", "program": "dft", "known_error": "On oxides and halides with a U in our tests, it missed measured formation enthalpies by 0.03 eV per atom and volumes by 1% on average. Its competing phases and elements may have used any of our builds. Put on one zero, their energies agreed within 0.13 meV per atom in nine of ten, but about one magnetic run in fifty ended in another state."}, "notes": ["A learned potential took the relaxation's first steps, and DFT finished it. No distortion of lower symmetry was looked for, except any that an order of spins or orbitals brings, so the crystal may be unstable against one.", "The hull is built from a list of measured and predicted phases of these elements, in the same method. Most of those were relaxed by a learned potential and then loosely by DFT, which in a few left the potential's cell as it was.", "The energies of the metals with a U, and of O₂, F₂ and Cl₂, each have a shift that is fitted to measured formation enthalpies.", "A label such as O1 counts that element's sites, in the structure's order.", "Through its 6 O, Ni shares faces with 2 Ti, and corners with 6 P. Through its 6 O, Ti shares a face with 1 Ni, and corners with 6 P. Through its 4 O, P shares corners with 2 Ni and 4 Ti.", "The formation energy is relative to Ni's fitted energy, Ti's fitted energy, black P (measured enthalpies usually start from red P or else from white P, which lies higher) and O₂'s fitted energy.", "In our tests on oxides, the gap in r²SCAN with a U missed measured ones by 0.5 eV on average, and was about as often too wide as too narrow.", "r²SCAN+U can choose the wrong magnetic order, or give one to a crystal that really has none."], "caution": "Some of these results are doubtful; see the notes after them.", "structure": {"cell": {"a": 8.594, "c": 20.403}, "sites": [["Ni", "6b", 0, 0, 0], ["Ti", "12c", 0, 0, 0.1436], ["P", "18e", 0.2965, 0, 0.25], ["O", "36f", 0.0092, 0.1993, 0.311], ["O", "36f", 0.0158, 0.1819, 0.9254]], "relaxed_in": "r²SCAN+U (U = 2.4 eV on Ni and 1.4 eV on Ti)", "before_relaxation": {"source": "a calculated one from the Materials Project", "space_group": "R-3c", "cell": {"a": 8.585, "c": 20.602}, "sites": [["Ni", "6b", 0, 0, 0], ["Ti", "12c", 0, 0, 0.1437], ["P", "18e", 0.2953, 0, 0.25], ["O", "36f", 0.0075, 0.1967, 0.311], ["O", "36f", 0.0179, 0.1819, 0.9248]]}}, "values": {"formation_energy_eV_per_atom": -2.634, "energy_above_hull_meV_per_atom": 28, "band_gap_eV": 0.27, "gap_is_direct": true, "least_direct_gap_eV": 0.27, "density_g_per_cm3": 3.35, "volume_Å3_per_atom": 12.08, "magnetic_order": "ferromagnetic", "kind_of_order_is_decided_in_this_method": false, "net_moment_μB_per_formula_unit": 3.0, "dimensions_of_bonding": 3, "is_polar": false, "nearest_neighbours_Å": {"P–O": 1.52, "Ti–O": 1.91, "Ni–O": 2.14}, "neighbours": {"Ni": "6 O at 2.14 Å", "Ti": "6 O (3 at 1.91 and 3 at 2.06 Å) [TiO₆ octahedron, angles 78 to 99°]", "P": "4 O (2 at 1.52 and 2 at 1.55 Å)", "O1": "1 P at 1.52 Å and 1 Ti at 1.91 Å (P–O–Ti 154°)", "O2": "1 P at 1.55 Å, 1 Ti at 2.06 Å and 1 Ni at 2.14 Å"}, "shortest_distances_of_other_pairs_Å": {"Ni–Ti": 2.93}, "lowest_mixture_of_other_formulas": [{"formula": "TiP2O7", "space_group": "P2_1/c", "share_of_atoms": 0.556, "formation_energy_eV_per_atom": -2.761, "structure_is_by_analogy": true}, {"formula": "NiTi2O2(PO4)2", "space_group": "P2_1/c", "share_of_atoms": 0.417, "formation_energy_eV_per_atom": -2.706, "structure_is_from": "the Materials Project"}, {"formula": "Ni", "share_of_atoms": 0.028}], "energy_above_that_mixture_meV_per_atom": 28}, "notes_on_the_results": {"notes": ["No other structure of this formula was found to lie lower.", "The lowest calculated mixture of competing phases rests on the fitted energy of Ni, with which that metal's compounds are usually off by 0.1 eV for each of its atoms, and seldom by over 0.3. Alloys and other metal-rich compounds of Ni are left out in r²SCAN+U, and one of them might lower the mixture.", "The magnetic order is undecided, since the lowest states are too close to rank with confidence.", "Occupations of the d shells' natural orbitals, out of 1 for each spin, with U = 2.4 eV on Ni and 1.4 eV on Ti: Ni, majority 1.00 × 5 and minority 1.00 × 2, 0.99, 0.10 × 2; Ti, majority 0.58, 0.24 × 2, 0.14 × 2 and minority 0.23 × 2, 0.13 × 2, 0.09.", "The electrons with a U may settle in several states, and this is the lowest that a search found in this cell.", "The band gap is direct, at a point near k = (0, 0, 0.98). Both edges of the gap belong to the majority spin. Here k is in the reciprocal axes of the conventional cell."]}, "run_times": {"relaxation_and_ground_state": ["The learned potential PET-OMat, first guess at the structure, which DFT may not use (36 atoms): 11 s on 4 vCPUs (AMD EPYC).", "r²SCAN+U single point, 5 runs (36 atoms): from 18 s (50 k-points, light settings) to 32 s (3×3×3 k-mesh, spin-polarised) on 4 vCPUs (AMD EPYC), summing to 1.9 min.", "r²SCAN+U single point, 14 runs (spin-polarised): from 11 s (36 atoms, 50 k-points, light settings) to 63 s (72 atoms, 54 k-points) on 16 vCPUs (AMD EPYC), summing to 7.0 min.", "r²SCAN+U search for the lowest filling of the orbitals, 2 runs (36 atoms, 9 k-points, spin-polarised, light settings): 29 s to 4.2 min each on 4 vCPUs (AMD EPYC).", "r²SCAN+U relaxation (36 atoms, 50 k-points, spin-polarised, 7 steps): 29 s on 16 vCPUs (AMD EPYC).", "r²SCAN+U single point, 2 runs (144 atoms, 16 k-points, spin-polarised, light settings): 6.4 to 8.2 min each on 16 vCPUs (AMD EPYC).", "r²SCAN+U single point with band energies, 2 runs (36 atoms, 108 k-points, spin-polarised): 35 s (bands at 15 k-points) and 45 s (bands at 62 k-points) on 16 vCPUs (AMD EPYC).", "Together these used 6.7 vCPU-hours."]}}